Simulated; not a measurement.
{"formula": "Ba2SrTi3O9", "space_group": "Cmm2", "property": "electric field gradients and quadrupole couplings", "method": {"name": "r²SCAN", "program": "dft", "known_error": "In our tests on 74 crystals, 83 quadrupole couplings of various elements lay typically 10% from the measured ones, and within 25% four times in five, though small ones can be far off."}, "notes": ["The gradients are for atoms at rest. Vzz is the tensor's principal value of largest size. A coupling is the size of eQVzz/h, for the isotope's tabulated quadrupole moment Q (Stone, IAEA, INDC(NDS)-0833, 2021). A site's number counts its element's sites in the structure's order.", "The remaining notes are on the crystal's structure and ground state.", "The gap in r²SCAN is typically 20 to 30% too narrow, by our tests."], "structure": {"cell": {"a": 5.593, "b": 16.755, "c": 4.038}, "sites": [["Ba", "4e", 0, 0.333, 0], ["Sr", "2a", 0, 0, 0.0118], ["Ti", "2b", 0, 0.5, 0.5161], ["Ti", "4e", 0, 0.1647, 0.5159], ["O", "2b", 0, 0.5, 0.971], ["O", "4c", 0.25, 0.25, 0.4844], ["O", "4e", 0, 0.1629, 0.9717], ["O", "8f", 0.2469, 0.0817, 0.4788]], "relaxed_in": "r²SCAN", "starting_structure": "a calculated one from the Materials Project"}, "values": {"sites": {"Ba": {"Vzz_1e21_V_per_m2": 1.14, "asymmetry": 0.09, "isotope": "137Ba", "quadrupole_coupling_size_MHz": 6.5, "highest_NQR_line_MHz": 3.25}, "Sr": {"Vzz_1e21_V_per_m2": 1.04, "asymmetry": 0.67, "isotope": "87Sr", "quadrupole_coupling_size_MHz": 7.68, "highest_NQR_line_MHz": 1.23}, "Ti1": {"Vzz_1e21_V_per_m2": 1.35, "asymmetry": 0.79, "Vzz_axis": "along c (towards a neighbouring O)", "isotope": "49Ti", "quadrupole_coupling_size_MHz": 8.08, "highest_NQR_line_MHz": 1.62}, "Ti2": {"Vzz_1e21_V_per_m2": 1.21, "asymmetry": 0.35, "Vzz_axis": "along c (towards a neighbouring O)", "isotope": "49Ti", "quadrupole_coupling_size_MHz": 7.2, "highest_NQR_line_MHz": 1.52}, "O1": {"Vzz_1e21_V_per_m2": 1.6, "asymmetry": 0.48, "isotope": "17O", "quadrupole_coupling_size_MHz": 0.993, "highest_NQR_line_MHz": 0.286}, "O2": {"Vzz_1e21_V_per_m2": 2.9, "asymmetry": 0.28, "isotope": "17O", "quadrupole_coupling_size_MHz": 1.8, "highest_NQR_line_MHz": 0.531}, "O3": {"Vzz_1e21_V_per_m2": 1.88, "asymmetry": 0.23, "isotope": "17O", "quadrupole_coupling_size_MHz": 1.16, "highest_NQR_line_MHz": 0.345}, "O4": {"Vzz_1e21_V_per_m2": 2.49, "asymmetry": 0.1, "isotope": "17O", "quadrupole_coupling_size_MHz": 1.54, "highest_NQR_line_MHz": 0.461}}}, "ground_state": {"method": "r²SCAN", "program": "dft", "energy_above_hull_meV_per_atom": 6, "magnetic_order": "none"}, "run_times": {"this_property": ["r²SCAN single point with electric field gradients (15 atoms, 224 k-points): 30 s on 4 vCPUs (AMD EPYC)."]}}